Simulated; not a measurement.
{"formula": "Fe7Ti3O15", "space_group": "Cc", "property": "altermagnetism and spin splitting", "method": {"name": "r²SCAN+U (U = 2.5 eV on Fe and 1.4 eV on Ti)", "program": "dft", "known_error": "Its classing of a given order agreed with a second analysis for all 137 antiferromagnets in our tests, and r²SCAN overstated the largest splitting by 40% in the one metal that we set against photoemission (Yang et al., arXiv:2405.12575)."}, "notes": ["The remaining notes are on the crystal's structure and ground state.", "In our tests on oxides, the gap in r²SCAN with a U missed measured ones by 0.5 eV on average, and was about as often too wide as too narrow.", "r²SCAN+U can choose the wrong magnetic order, or give one to a crystal that really has none."], "structure": {"cell": {"a": 9.663, "b": 5.093, "c": 21.195, "beta": 94.5}, "sites": [["Fe", "4a", 0, 0.2354, 0], ["Fe", "4a", 0.0952, 0.2545, 0.4435], ["Fe", "4a", 0.1079, 0.2615, 0.3017], ["Fe", "4a", 0.1976, 0.239, 0.7427], ["Fe", "4a", 0.2008, 0.2495, 0.6005], ["Fe", "4a", 0.2974, 0.235, 0.9], ["Fe", "4a", 0.3989, 0.2498, 0.1991], ["Ti", "4a", 0.2948, 0.2453, 0.0378], ["Ti", "4a", 0.4003, 0.2661, 0.3421], ["Ti", "4a", 0.4938, 0.2408, 0.6447], ["O", "4a", 0.0228, 0.0894, 0.7856], ["O", "4a", 0.0544, 0.4365, 0.2184], ["O", "4a", 0.0769, 0.0789, 0.6596], ["O", "4a", 0.1178, 0.3978, 0.0887], ["O", "4a", 0.1567, 0.0649, 0.5212], ["O", "4a", 0.1762, 0.4047, 0.9658], ["O", "4a", 0.2223, 0.1239, 0.3827], ["O", "4a", 0.2534, 0.4472, 0.8163], ["O", "4a", 0.2822, 0.0986, 0.2624], ["O", "4a", 0.3192, 0.3729, 0.6808], ["O", "4a", 0.3496, 0.048, 0.1139], ["O", "4a", 0.3768, 0.4256, 0.5621], ["O", "4a", 0.4197, 0.1133, 0.9862], ["O", "4a", 0.4513, 0.4584, 0.4141], ["O", "4a", 0.4855, 0.0627, 0.8582]], "relaxed_in": "r²SCAN+U (U = 2.5 eV on Fe and 1.4 eV on Ti)", "starting_structure": "a calculated one from the Materials Project"}, "values": {"is_altermagnet": true, "largest_spin_moment_within_a_sphere_μB": 3.93, "wave_type": "d", "mean_splitting_in_the_top_1_eV_of_filled_states_eV": 0.015, "mean_splitting_in_the_bottom_1_eV_of_empty_states_eV": 0.016, "largest_splitting_in_those_filled_states_eV": 0.1, "is_clearly_below_other_sorts_of_order": true, "best_other_order_less_best_altermagnet_meV_per_magnetic_atom": 12}, "ground_state": {"method": "r²SCAN+U", "program": "dft", "energy_above_hull_meV_per_atom": 30, "magnetic_order": "antiferromagnetic"}, "notes_on_the_results": {"notes": ["In the calculated order, spins are opposed in all of the Fe2–Fe6 pairs at 2.95 Å and in all of the Fe4–Fe7 pairs at 2.96 Å. An element's sites are numbered as they come in the structure. The real crystal's pattern can be another.", "It is an altermagnet, of d-wave type. No translation or inversion takes one spin's atoms to the other's, but a glide reflection does. So the two spins' bands are split, with a sign that changes across two surfaces through Γ. Of the orders that were searched, the best that isn't an altermagnet lies 16 meV per Fe higher. That compares the best order of each sort on the structure and k-points of the search's rougher runs, and so leaves out what each gains by relaxing. An order that alternates from cell to cell is no altermagnet. For each of the 5 distinct ways to double the cell, the one that is most like this order was also run, with no atom moved from this order's own relaxed structure. The lowest of those, which alternates across the (001) planes, lies 12 meV per Fe higher. The energy that is given for the best other order counts the lowest of the doubled cells too.", "The splittings leave out spin–orbit coupling, and are between each band and the same band of the other spin at its k-point. A mean splitting is over a mesh of 251 k-points that is skewed to keep off the planes where symmetry allows no splitting. The largest splitting found in the top 1 eV of the filled states is 0.10 eV, between −0.25 and −0.15 eV from the valence top, at the zone-boundary point k = (0.5, 0.5, 0). Bands are paired in order of energy, which understates a splitting where they cross. Here k is in the reciprocal axes of the conventional cell."]}, "run_times": {"this_property": ["r²SCAN+U single point with band energies (50 atoms, 80 k-points, bands at 125 k-points, spin-polarised): 3.1 min on 16 vCPUs (AMD EPYC).", "r²SCAN+U single point, 6 runs (spin-polarised): from 3.1 min (50 atoms, 72 k-points) to 11 min (100 atoms, 36 k-points) on 16 vCPUs, summing to 43 min.", "Together these used 12 vCPU-hours."]}}